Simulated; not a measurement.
{"formula": "YMgScS4", "space_group": "Imma", "property": "band gap", "method": {"name": "HSE06, without phonons or spin–orbit coupling, but for the values that name the coupling", "program": "dft", "known_error": "In our tests on 150 semiconductors to which it gave 1 to 4 eV, HSE06 missed the measured gap by 0.3 eV on average, and was up to about 1 eV too narrow in ionic ones."}, "values": {"band_gap_eV": 2.68, "gap_type": "direct", "valence_top_at": "Γ", "conduction_bottom_at": "Γ", "least_direct_gap_eV": 2.68, "band_gap_with_spin_orbit_eV": 2.66}, "structure": {"cell": {"a": 7.642, "b": 7.774, "c": 10.908}, "sites": [["Y", "4a", 0, 0, 0], ["Mg", "4e", 0, 0.25, 0.6256], ["Sc", "4c", 0.25, 0.25, 0.25], ["S", "8h", 0, 0.0197, 0.2496], ["S", "8i", 0.246, 0.25, 0.0124]], "relaxed_in": "r²SCAN", "starting_structure": "a calculated one from the Alexandria database"}, "ground_state": {"method": "r²SCAN", "program": "dft", "energy_above_hull_meV_per_atom": 16, "band_gap_eV": 2.08, "magnetic_order": "none"}, "notes_on_the_results": {"notes": ["The gap with spin–orbit coupling is HSE06's, less the 0.02 eV that the coupling takes from the gap in r²SCAN on this structure."]}, "run_times": {"this_property": ["HSE06 single point with band energies (14 atoms, 3×3×3 k-mesh, bands at 4 k-points): 20 s on 16 vCPUs (AMD EPYC).", "r²SCAN+SOC single point with band energies (14 atoms, 3×3×3 k-mesh, with a search for the band edges over many further k-points): 10 s on 16 vCPUs (AMD EPYC).", "Together these used 8.0 vCPU-minutes.", "Of these, the runs added for a study of the band edges with spin–orbit coupling (methods run: r²SCAN+SOC) used 2.7 vCPU-minutes.", "A calculation may also rest on runs that weren't added for it."]}}